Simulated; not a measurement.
{"formula": "Mg3Ga2S6", "space_group": "R3", "property": "Raman spectrum", "method": {"name": "harmonic modes at Γ, from force constants, Born charges and Raman tensors by perturbation theory in r²SCAN, with Placzek's formula for a powder's areas at 532 nm and 300 K, off resonance", "program": "The DFT code, with our own scripts for the modes, their symmetries and their areas", "known_error": "In our tests on 40 insulators, half of 110 measured Raman lines were met within 1.4%, and nine in ten within 7%; the line of largest area was the one that is measured strongest in 8 of 10 crystals (whose spectra we took from memory), and no efficiency was set against a measured one."}, "notes": ["Strongest means of largest area. Widths aren't calculated, and a narrow line may stand taller.", "Only a few kinds of bond are examined in naming a mode's motion, so it may also stretch others.", "Stability away from Γ wasn't calculated.", "The remaining notes are on the crystal's structure and ground state.", "The gap in r²SCAN is typically 20 to 30% too narrow, by our tests."], "caution": "Some of these results are doubtful; see the notes after them.", "values": {"lines_allowed_by_symmetry": 20, "strongest_line_cm-1": 163, "strongest_line_percent_of_area": 47, "strongest_line_efficiency_1e-9_per_cm_per_sr": 330, "total_efficiency_1e-9_per_cm_per_sr": 690, "lines": [{"frequency_cm-1": 75, "symmetry": "E", "area_percent_of_strongest": 10, "kinetic_energy_and_motion": "S 48%, Mg 29%, Ga 23%"}, {"frequency_cm-1": 94, "symmetry": "A", "area_percent_of_strongest": 1, "kinetic_energy_and_motion": "S 62%, Ga 29%"}, {"frequency_cm-1": 104, "symmetry": "E", "area_percent_of_strongest": 6, "kinetic_energy_and_motion": "S 54%, Mg 35%"}, {"frequency_cm-1": 109, "symmetry": "A", "area_percent_of_strongest": 11, "kinetic_energy_and_motion": "Ga 49%, S 43%"}, {"frequency_cm-1": 138, "symmetry": "E", "area_percent_of_strongest": 18, "kinetic_energy_and_motion": "Ga 56%, S 41%"}, {"frequency_cm-1": 163, "symmetry": "A", "area_percent_of_strongest": 100, "kinetic_energy_and_motion": "S 87%"}, {"frequency_cm-1": 173, "symmetry": "E", "area_percent_of_strongest": 3, "kinetic_energy_and_motion": "Mg 49%, S 48%"}, {"frequency_cm-1": 257, "symmetry": "E", "area_percent_of_strongest": "<1", "kinetic_energy_and_motion": "S 52%, Ga 32%, Mg 16%"}, {"frequency_cm-1": 276, "symmetry": "A", "area_percent_of_strongest": 6, "kinetic_energy_and_motion": "Mg 49%, S 26%, Ga 25%"}, {"frequency_cm-1": 289, "symmetry": "A", "area_percent_of_strongest": 1, "kinetic_energy_and_motion": "Mg 81%; stretches Mg–S"}, {"frequency_cm-1": 304, "symmetry": "E", "area_percent_of_strongest": 4, "kinetic_energy_and_motion": "S 64%, Mg 20%, Ga 16%; stretches Mg–S"}, {"frequency_cm-1": 315, "symmetry": "A", "area_percent_of_strongest": 2, "kinetic_energy_and_motion": "S 61%, Mg 24%, Ga 16%; stretches Mg–S and Ga–S"}, {"frequency_cm-1": 323, "symmetry": "A", "area_percent_of_strongest": 4, "kinetic_energy_and_motion": "S 72%, Mg 18%; stretches Ga–S and Mg–S"}, {"frequency_cm-1": 329, "symmetry": "E", "area_percent_of_strongest": 3, "kinetic_energy_and_motion": "S 65%, Mg 23%; stretches Mg–S and Ga–S"}, {"frequency_cm-1": 335, "symmetry": "E", "area_percent_of_strongest": 2, "kinetic_energy_and_motion": "S 54%, Mg 44%; stretches Mg–S"}, {"frequency_cm-1": 338, "symmetry": "A", "area_percent_of_strongest": 11, "kinetic_energy_and_motion": "S 77%, Ga 16%; stretches Ga–S"}, {"frequency_cm-1": 347, "symmetry": "E", "area_percent_of_strongest": 6, "kinetic_energy_and_motion": "S 81%; stretches Ga–S"}, {"frequency_cm-1": 362, "symmetry": "A", "area_percent_of_strongest": 4, "kinetic_energy_and_motion": "S 93%; stretches Ga–S"}, {"frequency_cm-1": 389, "symmetry": "A", "area_percent_of_strongest": 17, "kinetic_energy_and_motion": "Mg 75%, S 25%; stretches Mg–S"}, {"frequency_cm-1": 409, "symmetry": "E", "area_percent_of_strongest": 3, "kinetic_energy_and_motion": "Mg 54%, S 45%; stretches Mg–S"}], "optical_modes_by_where_symmetry_allows_them": {"Raman and infrared": "10A + 10E"}, "mean_electronic_permittivity": 4.38}, "structure": {"cell": {"a": 6.847, "c": 18.776}, "sites": [["Mg", "9b", 0.0048, 0.3163, 0], ["Ga", "3a", 0, 0, 0.1697], ["Ga", "3a", 0, 0, 0.5062], ["S", "3a", 0, 0, 0.2916], ["S", "3a", 0, 0, 0.6289], ["S", "3a", 0, 0, 0.9505], ["S", "9b", 0.0366, 0.3352, 0.1314]], "relaxed_in": "r²SCAN", "starting_structure": "a calculated one, made by putting other elements into a structure from the Materials Project or the Crystallography Open Database and relaxing it with the learned potential PET-OMat"}, "ground_state": {"method": "r²SCAN", "program": "dft", "energy_above_hull_meV_per_atom": 54, "magnetic_order": "none"}, "notes_on_the_results": {"notes": ["In the vibration at 163 cm⁻¹, with the largest move of an atom taken as 0.1 Å, the first-order changes of length include 0.00 to +0.03 Å for Ga–S (2.29 to 2.30 Å long) and +0.01 to +0.02 Å for Mg–S (2.34 to 2.48 Å long, and changing most at 2.47).", "For the three strongest lines, the sites with at least 15% of the kinetic energy are: S4 (51%) and S3 (35%) in the A line at 163 cm⁻¹; S4 (37%), Ga1 (30%) and Ga2 (26%) in the E line at 138 cm⁻¹; Mg (75%) in the A line at 389 cm⁻¹. An element's sites are numbered in the structure's order.", "With a least direct gap of only 2.58 eV in r²SCAN, the Raman strengths are rough, and in our test a gap of 1.2 eV gave ZnO the wrong strongest line. They grow fast as a gap narrows, so any error in the gap shows in them, and a laser of 2.33 eV that is near the real gap, or above it, gives other strengths, by resonance.", "Polar modes are given at their transverse frequencies, with only the Raman area that is scattered within about 15 cm⁻¹ of those. Their longitudinal and oblique waves scatter at other frequencies, up to 441 cm⁻¹, and are left out of the lines, the total and the shares."]}, "run_times": {"this_property": ["r²SCAN DFPT Γ-point phonons, permittivity and Born charges with their ground state (11 atoms, 4×4×4 k-mesh, further k-points of its own for the field's response): 37 s on 16 vCPUs (Intel Xeon).", "r²SCAN DFPT Raman tensors and χ⁽²⁾ with their ground state (11 atoms, 4×4×4 k-mesh, further k-points of its own for the field's response): 2.1 min on 16 vCPUs (Intel Xeon).", "Together these used 44 vCPU-minutes."]}}